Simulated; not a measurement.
{"formula": "BaCo2P2", "space_group": "P3_221", "property": "relaxed structure and formation energy", "method": {"name": "r²SCAN", "program": "dft", "known_error": "On compounds other than oxides and halides in our tests, it missed measured formation enthalpies by 0.06 eV per atom and volumes by 1.6% on average. Its competing phases and elements may have used any of our builds. Put on one zero, their energies agreed within 0.13 meV per atom in nine of ten, but about one magnetic run in fifty ended in another state."}, "notes": ["A learned potential took the relaxation's first steps, and DFT finished it. No distortion of lower symmetry was looked for, except any that an order of spins or orbitals brings, so the crystal may be unstable against one.", "The hull is built from a list of measured and predicted phases of these elements, in the same method. Most of those were relaxed by a learned potential and then loosely by DFT, which in a few left the potential's cell as it was.", "In our tests the cohesive energies of 22 transition metals missed by 0.4 eV per atom on average, and a compound carries its elements' errors in proportion.", "A label such as Co1 counts that element's sites, in the structure's order.", "The formation energy is relative to bcc Ba, ferromagnetic fcc Co (lower in r²SCAN than its usual form) and black P (measured enthalpies usually start from red P or else from white P, which lies higher).", "r²SCAN puts the magnetic metals Cr, Fe and Co too low in energy beside many of their compounds, so one that has been made can seem unstable, most of all where that element is among its competing phases. In our tests, the formation energies of CoSb, Co₂P, Zr₂Co, HfCo₂, FeGe, FeSi and Cr₃Si lay about 0.1 to 0.2 eV per atom above measured ones, but those of Pt's alloys with Cr or Fe (CrPt₃, FePt, FePt₃ and Fe₃Pt) lay about as far below."], "caution": "Some of these results are doubtful; see the notes after them.", "values": {"formation_energy_eV_per_atom": -0.624, "energy_above_hull_meV_per_atom": 236, "cohesive_energy_eV_per_atom": 4.28, "band_gap_eV": 0.2, "gap_is_direct": false, "least_direct_gap_eV": 0.27, "density_g_per_cm3": 6.04, "volume_Å3_per_atom": 17.44, "magnetic_order": "none", "dimensions_of_bonding": 3, "is_polar": false, "nearest_neighbours_Å": {"Co–P": 2.2, "Ba–P": 3.03}, "neighbours": {"Ba": "6 P (2 at 3.03, 2 at 3.08 and 2 at 3.12 Å) [2 more P at 3.89 Å]", "Co1": "4 P (2 at 2.20 and 2 at 2.38 Å) and 2 Co at 2.68 Å [CoP₄, with angles of 79, 125, 126 and 130°]", "Co2": "4 P (2 at 2.21 and 2 at 2.28 Å) [CoP₄, with angles of 82, 92, 117 and 127°]", "P": "4 Co at 2.20 to 2.38 Å and 3 Ba (1 at 3.03, 1 at 3.08 and 1 at 3.12 Å)"}, "shortest_distances_of_other_pairs_Å": {"Ba–Co": 3.14}, "lowest_mixture_of_other_formulas": [{"formula": "Co2P", "space_group": "Fm-3m", "share_of_atoms": 0.6, "formation_energy_eV_per_atom": -0.455, "structure_is_by_analogy": true}, {"formula": "BaP", "space_group": "P-62m", "share_of_atoms": 0.4, "formation_energy_eV_per_atom": -1.236, "structure_is_by_analogy": true}], "energy_above_that_mixture_meV_per_atom": 143}, "structure": {"cell": {"a": 6.596, "c": 6.944}, "sites": [["Ba", "3a", 0.4055, 0, "2/3"], ["Co", "3a", 0.8822, 0, "2/3"], ["Co", "3b", 0.4871, 0, "1/6"], ["P", "6c", 0.1317, 0.7943, 0.0429]], "relaxed_in": "r²SCAN", "before_relaxation": {"source": "a guess, made by putting other elements into a known structure and scaling its cell", "space_group": "P3_221", "cell": {"a": 6.53, "c": 6.946}, "sites": [["Ba", "3a", 0.3966, 0, "2/3"], ["Co", "3a", 0.865, 0, "2/3"], ["Co", "3b", 0.4802, 0, "1/6"], ["P", "6c", 0.1125, 0.7721, 0.0419]]}}, "notes_on_the_results": {"notes": ["With a gap as narrow as this crystal's, r²SCAN can put the wrong valley lowest, as it does in Ge.", "Through its 6 P, Ba shares edges with 2 Ba and 8 Co, and corners with 8 Ba (Ba–P–Ba 86 to 143°) and 8 Co. Through its 4 P, Co1 shares edges with 4 Ba and 4 Co, and corners with 4 Ba and 4 Co (Co–P–Co 126 to 137°). Through its 4 P, Co2 shares edges with 4 Ba and 2 Co, and corners with 4 Ba and 8 Co (Co–P–Co 126 to 137°).", "The crystal lies 236 meV per atom above another structure of this formula, one built by analogy with a form of BaNi₂P₂, in space group I4/mmm. That structure has a formation energy of −0.859 eV per atom and 17.8 Å³ per atom, and is listed with 5 atoms in its primitive cell. On its own mesh of k-points, that structure's gap is zero in r²SCAN (a full calculation may find another magnetic order, and a gap that differs by about 1 eV).", "The Co₂P in the mixture lies 50 meV per atom below a measured form, which is in space group Pnma (COD 9009202).", "No lower state came from starting with parallel or opposed spins.", "The band gap is indirect, from a point near k = (0.21, 0, 0.1) to a point near k = (0, 0.26, 0.2). At their nearest, the two edges' k-points lie 0.28 Å⁻¹ apart. The least direct gap lies at a point near k = (0.18, 0, 0.1). Here k is in the reciprocal axes of the conventional cell.", "In r²SCAN, a gap as narrow as this crystal's is often half the real one, or less."]}, "run_times": {"relaxation_and_ground_state": ["The learned potential PET-OMat, first guess at the structure, which DFT may not use (15 atoms): 7 s on 4 vCPUs (AMD EPYC).", "r²SCAN single point, 8 runs (15 atoms): from 17 s (5×5×5 k-mesh, light settings) to 40 s (180 k-points) on 4 vCPUs (Intel Xeon), summing to 3.9 min.", "r²SCAN single point, 8 runs (spin-polarised, light settings): from 21 s to 2.7 min (both of those: 30 atoms, 75 k-points) on 16 vCPUs, summing to 10 min.", "r²SCAN relaxation (15 atoms, 5×5×5 k-mesh, 5 steps): 11 s on 16 vCPUs (Intel Xeon).", "r²SCAN single point with band energies (15 atoms, 5×5×5 k-mesh, bands at 76 k-points): 18 s on 16 vCPUs (Intel Xeon).", "r²SCAN single point with band energies, 2 runs (15 atoms, 5×5×5 k-mesh): 25 s (bands at 15 k-points) and 35 s (bands at 33 k-points) on 4 vCPUs (Intel Xeon).", "Together these used 3.2 vCPU-hours."]}}